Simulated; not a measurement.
{"formula": "Cs2Al2O(PO4)2", "space_group": "P-1", "property": "elastic stiffness", "method": {"name": "r²SCAN, from the stresses under strains of about 1% with the atoms relaxed, at 0 K", "program": "dft", "known_error": "In our tests of r²SCAN on semiconductors and insulators without moments, the bulk modulus was typically 6% from the measured one (167 crystals), and the shear modulus 4%, mostly too high (57)."}, "notes": ["The constants are the independent ones, in Voigt's notation, with x along a and y in the plane of a and b.", "The first three moduli are a polycrystal's, as Hill's means of Reuss's and Voigt's bounds, and they give the sound speeds and the Debye temperature. The hydrostatic bulk modulus is a single crystal's, in the limit of zero pressure. The minimum conductivity is Cahill's estimate of what vibrations alone would carry in the same solid fully disordered, at high temperature, and isn't the crystal's.", "An elastically stable crystal can still have unstable vibrations.", "The remaining notes are on the crystal's structure and ground state.", "The gap in r²SCAN is typically 20 to 30% too narrow, by our tests."], "values": {"bulk_modulus_GPa": 31.9, "shear_modulus_GPa": 20.1, "young_modulus_GPa": 49.9, "poisson_ratio": 0.24, "elastically_stable": true, "elastic_constants_GPa": {"C11": 70.9, "C12": 9.4, "C13": 18.9, "C22": 103, "C23": 18.2, "C33": 38.5, "C44": 14.0, "C55": 25.0, "C66": 20.9, "C14": 0.1, "C15": 0.8, "C16": 2.2, "C24": 10.6, "C25": -2.0, "C26": 11.8, "C34": 0.5, "C35": 2.2, "C36": -3.8, "C45": -0.7, "C46": -1.0, "C56": -6.1}, "density_g_per_cm3": 3.48, "hydrostatic_bulk_modulus_GPa": 29.8, "bulk_modulus_bounds_GPa": [29.8, 33.9], "shear_modulus_bounds_GPa": [17.2, 23.0], "universal_anisotropy_index": 1.8, "bulk_over_shear_modulus": 1.58, "young_moduli_along_x_y_z_GPa": [60.7, 76.1, 28.8], "linear_compressibilities_along_x_y_z_per_TPa": [8.32, 6.43, 18.9], "longitudinal_sound_speed_km_per_s": 4.11, "transverse_sound_speed_km_per_s": 2.41, "mean_sound_speed_km_per_s": 2.67, "debye_temperature_K": 310, "minimum_lattice_thermal_conductivity_W_per_m_K": 0.76}, "measured": ["Measured on Cs2Al2P2O9 (triclinic): density 3.502 g/cm³ (single crystal, calculated from X-ray cell)."], "structure": {"cell": {"a": 4.928, "b": 7.148, "c": 8.073, "alpha": 96.43, "beta": 106.9, "gamma": 108.73}, "sites": [["Cs", "2i", 0.2278, 0.7983, 0.6504], ["Al", "2i", 0.1525, 0.2362, 0.969], ["P", "2i", 0.384, 0.6488, 0.2256], ["O", "1a", 0, 0, 0], ["O", "2i", 0.0893, 0.696, 0.2002], ["O", "2i", 0.2804, 0.4143, 0.1724], ["O", "2i", 0.4001, 0.2643, 0.5876], ["O", "2i", 0.4805, 0.2605, 0.9125]], "relaxed_in": "r²SCAN", "starting_structure": "a calculated one from the Materials Project"}, "ground_state": {"method": "r²SCAN", "program": "dft", "energy_above_hull_meV_per_atom": 0, "magnetic_order": "none"}, "run_times": {"this_property": ["r²SCAN relaxation in a fixed cell for the elastic constants, 13 runs (15 atoms, 90 k-points): from 16 s to 34 s (both of those: 6 steps) on 16 vCPUs (AMD EPYC), summing to 4.8 min."]}}